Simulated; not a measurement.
{"material": "amorphous Zr₆₁Nb₃₉ oxide", "nominal_atomic_percent": {"Nb": 12.21, "O": 68.7, "Zr": 19.09}, "how_its_cells_were_made": "The learned potential PET-MAD-S 1.6 cooled 6 melts of about 99 atoms (starting temperature 3700 to 4100 K) at 82 to 91 K/ps, with its pressure corrected to DFT's, to 45% of their starting temperature, and then to 300 K in a few ps. VASP, in r²SCAN+rVV10 without spin, then relaxed each glass's atoms and volume at 0 K. Springs kept the hot anions from pairing. So fast a quench leaves more disorder than a real glass has, and the composition may really crystallise or unmix.", "cells": 6, "density": {"method": "The volume that VASP's r²SCAN+rVV10 gave after the learned potential's quench.", "known_error": "It was 4% from the measured density (root mean square) in 45 oxide glasses and dense films.", "g_per_cm3": 5.2}, "thermal_conductivity": {"method": "Calculated by the harmonic theory of Allen and Feldman, in r²SCAN+rVV10 without spin, by our plane-wave PAW DFT code. That relaxed each cell's atoms again at its volume, to 0.003 eV/Å, and found its force constants by perturbation theory, at 500 eV and Γ. They were interpolated to 4×4×4 wavevectors, with the long-ranged forces of the Born charges. A mode's diffusivity sums its couplings to the others by the heat flux, and we gave that sum's delta function a Gaussian's standard deviation of 1.1 to 1.2 meV, which is four spacings of the lower half of the modes. The modes have Bose–Einstein statistics, and the structure is frozen at every temperature. Anharmonicity, the long free paths of sound waves, any electrons' heat and a film's interfaces are left out.", "known_error": "It usually reads low, and it failed its check on films. For about 55 bulk oxide glasses at room temperature, it gave a median 0.8 of the measured value, and 0.65 to 1.1 for eight in ten. About a quarter of those were measured as diffusivities, which we multiplied by our own heat capacities. For 19 oxide and nitride films the median was 0.8 too, but that range was 0.5 to 1.6, and it predicted the changes between one laboratory's films no better than assuming none. In–Zn and In–Ga–Zn oxides read 0.45 to 0.75, and no oxide of Hf or Zr could be checked. Other temperatures are nearly unchecked, and the cold values can be much lower still, as Si₃N₄'s was at 100 K.", "numerical_tests": "In tests on three to fourteen oxide cells each, other k-points, a higher cutoff or HSE06 moved the value at 300 K by under 2%. Twice the atoms moved Al₂O₃'s by 2%, and SiO₂'s by −1 ± 8%. VASP's force constants, with our own sum, agreed within 3% in two cells.", "cautions": ["Some of these results are doubtful; see the notes after them."], "at_300_k_w_per_m_k": 0.965, "its_standard_error_over_the_cells": 0.03, "by_cell_at_300_k_w_per_m_k": {"1": 0.979, "2": 0.979, "3": 0.895, "4": 1.06, "5": 0.867, "6": 1.02}, "thermal_diffusivity_at_300_k_mm2_per_s": 0.395, "by_temperature_w_per_m_k": {"100 K": 0.46, "150 K": 0.653, "200 K": 0.793, "250 K": 0.893, "300 K": 0.965, "400 K": 1.06, "500 K": 1.11, "600 K": 1.14}, "notes_on_the_results": {"cautions": ["In cell 2, some interpolated modes away from Γ are imaginary, and are left out."]}}, "minimum_thermal_conductivity": {"method": "Cahill and Pohl's formula, for comparison, with the speeds of sound from Voigt's averages of VASP's r²SCAN+rVV10 elastic constants. For those a learned potential proposed how the ions follow a strain.", "known_error": "For about 75 oxides and nitrides, the value at 300 K was a median 1.0 times the measured one, and 0.7 to 1.6 for eight in ten. Such cells' Young's moduli average about a fifth under the measured ones, so the speeds are probably a tenth low.", "longitudinal_and_transverse_speeds_km_per_s": [5.55, 2.95], "at_300_k_w_per_m_k": 1.0, "at_high_temperature_w_per_m_k": 1.2}, "thermodynamics": {"method": "Our harmonic sums over the same r²SCAN+rVV10 modes of our DFT code, at constant volume.", "known_error": "They weren't checked against measurements. They leave out anharmonicity, expansion, the glass transition and the configurational entropy.", "heat_capacity_j_per_g_k": {"100 K": 0.182, "150 K": 0.286, "200 K": 0.366, "250 K": 0.426, "300 K": 0.469, "400 K": 0.525, "500 K": 0.557, "600 K": 0.576}, "vibrational_entropy_at_300_k_j_per_k_and_mole_of_atoms": 18.7, "zero_point_energy_mev_per_atom": 70.2}, "vibrations": {"method": "Our sums over the same harmonic r²SCAN+rVV10 modes and Allen–Feldman diffusivities of our DFT code, with the cells pooled. A participation ratio is 1 where all atoms share a mode's energy equally.", "known_error": "They weren't checked against measurements. In four cells of various glasses, VASP's wavenumbers agreed within about 5 cm⁻¹ (root mean square). So small a cell describes the lowest band poorly, and overstates a localised mode's participation ratio.", "columns": ["per cent of the modes", "their mean diffusivity in mm²/s", "per cent of the conductivity at 300 K", "their mean participation ratio at Γ", "per cent of the infrared intensity at Γ, by the Born charges of every cell"], "by_wavenumber_per_cm": {"0 to 50": [1.2, 1.137, 4.7, 0.22, 0.2], "50 to 100": [5.4, 0.643, 11.6, 0.3, 0.8], "100 to 150": [8.4, 0.498, 13.7, 0.34, 1.7], "150 to 200": [9.2, 0.436, 12.8, 0.39, 3.5], "200 to 250": [9.3, 0.402, 11.5, 0.43, 5.5], "250 to 300": [8.9, 0.365, 9.6, 0.43, 10.4], "300 to 350": [7.9, 0.317, 7.0, 0.43, 9.1], "350 to 400": [7.6, 0.306, 6.0, 0.43, 12.1], "400 to 450": [7.7, 0.295, 5.5, 0.39, 13.6], "450 to 500": [6.9, 0.298, 4.6, 0.35, 9.2], "500 to 550": [5.5, 0.303, 3.4, 0.31, 8.9], "550 to 600": [5.1, 0.298, 2.8, 0.28, 6.4], "600 to 650": [4.1, 0.297, 2.1, 0.27, 6.1], "650 to 700": [3.1, 0.298, 1.4, 0.27, 4.1], "700 to 750": [2.6, 0.351, 1.2, 0.27, 2.2], "750 to 800": [2.5, 0.339, 1.0, 0.23, 2.3], "800 to 850": [2.1, 0.256, 0.6, 0.17, 2.1], "850 to 900": [1.5, 0.193, 0.3, 0.08, 1.3], "900 to 950": [0.8, 0.157, 0.1, 0.06, 0.7], "950 to 1000": [0.1, 0.022, 0.0, 0.05, 0.0]}}, "dielectric_response": {"method": "Perturbation theory in r²SCAN+rVV10 by our DFT code, on a shifted 2×2×2 mesh, with the ions' part from the harmonic modes at Γ. One soft mode can dominate that part in a cell, so these are medians over every cell.", "known_error": "These weren't themselves checked against measurements. In 356 oxide cells both constants were a median 2% above those of a method in VASP, whose static constant erred by about 25% against measured oxides. That one was 1.6 to 1.8 times too high for five of nine films with much La or Zr, and only 0.4 to 0.6 of the four highest measured constants, those of Nb₂O₅, SrTa₂O₆, LaLuO₃ and a bismuth borate.", "electronic_dielectric_constant": 4.87, "static_dielectric_constant": 25.7, "mean_born_charges_e": {"Nb": 5.84, "O": -2.56, "Zr": 5.41}}, "run_times": ["r²SCAN+rVV10 relaxation, perturbation theory with a field and Allen–Feldman sums in our DFT code, 6 runs (99 atoms): 478 to 623 s each on 16 vCPUs (AMD EPYC)."]}